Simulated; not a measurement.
{"formula": "Tl3TaS4", "space_group": "I-43m", "property": "Seebeck coefficient against doping and temperature", "of": {"carriers": "holes"}, "method": {"name": "Boltzmann equation at a constant relaxation time, on HSE06's bands with spin–orbit coupling, as our own script fitted them to its levels and r²SCAN's", "program": "The DFT code and BoltzTraP2 26.3.1", "known_error": "In our only tests with gaps over 1 eV in r²SCAN, on three oxides and TiCoSb, whose gaps reach 2.2 eV, it fell short of all 14 measured coefficients, typically by a third."}, "notes": ["BoltzTraP2 interpolated the bands from 90 k-points that symmetry leaves distinct, and misses further points near the edges by about 3 meV.", "Each mass is that of one parabolic band with as many holes and the same conductivity or Seebeck coefficient.", "While one sign of carrier conducts, the coefficient depends on how the relaxation time changes with energy, and not on its length. The second set of values has scattering in proportion to the density of states, which in doped crystals missed measurements by more, nearly always falling short, and sometimes had the wrong sign.", "Doping only moves the Fermi level in the static crystal's bands, which is crude at 10²¹ per cm³. Phonon drag and polarons are left out, and whether the crystal can be so doped or so heated isn't calculated.", "The remaining notes are on the crystal's structure and ground state.", "The gap in r²SCAN+rVV10 is typically 20 to 30% too narrow, by our tests.", "With spin–orbit coupling a gap in r²SCAN+rVV10 is usually too narrow, so it needn't be nearer the real one than the gap without."], "caution": "Some of these results are doubtful; see the notes after them.", "structure": {"cell": {"a": 7.652}, "sites": [["Tl", "6b", 0, 0.5, 0.5], ["Ta", "2a", 0, 0, 0], ["S", "8c", 0.1718, 0.1718, 0.1718]], "relaxed_in": "r²SCAN+rVV10", "starting_structure": "a measured one from the Crystallography Open Database"}, "values": {"net_doping_per_cm3": [1e+18, 1e+19, 1e+20, 1e+21], "seebeck_coefficient_microvolt_per_K": {"300 K": [680, 482, 286, 109], "600 K": [757, 558, 361, 169], "900 K": [798, 600, 402, 206]}, "seebeck_coefficient_with_scattering_by_density_of_states_microvolt_per_K": {"300 K": [624, 426, 232, 60], "600 K": [707, 508, 311, 122], "900 K": [757, 559, 361, 169]}, "conductivity_over_relaxation_time_1e18_per_ohm_m_s": {"300 K": [0.023, 0.23, 2.2, 20], "600 K": [0.017, 0.17, 1.7, 15], "900 K": [0.013, 0.13, 1.3, 11]}, "fermi_level_below_the_valence_band_top_eV": {"300 K": [-0.14, -0.08, -0.02, 0.07], "600 K": [-0.35, -0.23, -0.11, 0.03], "900 K": [-0.57, -0.39, -0.21, -0.02]}, "conductivity_mass_in_electron_masses": {"300 K": [1.2, 1.2, 1.3, 1.4], "600 K": [1.7, 1.7, 1.7, 1.9], "900 K": [2.2, 2.2, 2.3, 2.5]}, "seebeck_mass_in_electron_masses": {"300 K": [4.2, 4.2, 4.2, 4.0], "600 K": [3.8, 3.8, 3.8, 3.6], "900 K": [3.5, 3.5, 3.5, 3.4]}, "highest_power_factor_over_relaxation_time_1e10_W_per_m_K2_s": {"300 K": 27, "600 K": 42, "900 K": 48}, "doping_at_that_power_factor_per_cm3": {"300 K": 5e+20, "600 K": 9e+20, "900 K": 1e+21}, "seebeck_coefficient_at_that_power_factor_microvolt_per_K": {"300 K": 161, "600 K": 181, "900 K": 206}, "gap_of_these_bands_eV": 2.68}, "ground_state": {"method": "r²SCAN+rVV10", "program": "dft", "energy_above_hull_meV_per_atom": 0, "magnetic_order": "none"}, "notes_on_the_results": {"notes": ["The bands are r²SCAN's, corrected by a fit to HSE06's own levels at 40 k-points. Near the edges the fit misses a point that is left out of it by about 5 meV, on average.", "The bands have a gap of 2.68 eV, against a gap of 2.28 eV in r²SCAN with spin–orbit coupling.", "Within 0.3 eV of their top, the valence bands have maxima at N (6 valleys), at a point near k = (0.82, 0.18, 0) (one valley, in one spin–orbit branch, 0.19 eV lower) and at a point near k = (0.83, 0.17, 0.17) (one valley, in one spin–orbit branch, 0.20 eV lower). Here k is in the reciprocal axes of the conventional cell. Valleys with a barrier of under 15 meV between them count as one. Where the coupling parts the spins, a valley that is named for a point may lie beside it.", "The highest power factor is sought among the dopings of 10¹⁷ to 10²¹ per cm³ that give the coefficient the carriers' own sign, and leave the Fermi level within 0.5 eV of the gap. At 900 K it is still rising at one of those limits."]}, "run_times": {"this_property": ["r²SCAN single point, 2 runs (8 atoms): 9 s (6×6×6 k-mesh) and 11 s (4×4×4 k-mesh) on 4 vCPUs.", "r²SCAN single point with band energies, 3 runs (8 atoms, 4×4×4 k-mesh): from 6 s (bands at 32 k-points) to 16 s (bands at 25 k-points) on 4 vCPUs, summing to 32 s.", "r²SCAN+SOC single point with band energies, 3 runs (8 atoms, 4×4×4 k-mesh): from 9 s (bands at 16 k-points) to 18 s (bands at 67 k-points) on 16 vCPUs (AMD EPYC), summing to 44 s.", "r²SCAN+SOC single point with band energies (8 atoms, 4×4×4 k-mesh, bands at 4 k-points): 13 s on 4 vCPUs (AMD EPYC).", "Gaussian-process model of a hybrid's correction to the bands, 3 runs: 1 to 2 s each on 4 vCPUs (AMD EPYC), summing to 5 s.", "HSE06+SOC single point with band energies, 2 runs (8 atoms, 3×3×3 k-mesh, light settings): 91 s (bands at 16 k-points) and 1.8 min (bands at 20 k-points) on 16 vCPUs (AMD EPYC).", "BoltzTraP2, band interpolation and Boltzmann transport (8 atoms, 18 bands, 90 irreducible k-points): 9 s on 4 vCPUs (AMD EPYC).", "BoltzTraP2, band interpolation and search for valleys (8 atoms, 18 bands, 90 irreducible k-points): 3 s on 4 vCPUs (AMD EPYC).", "Together these used 70 vCPU-minutes."]}}